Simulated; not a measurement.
{"formula": "MgZn3O4", "space_group": "Cm", "property": "effective masses", "method": {"name": "r²SCAN without spin–orbit coupling or phonons, as the bare bands' conductivity masses, averaged over each edge's carriers at 300 K", "program": "The DFT code and BoltzTraP2 26.3.1"}, "notes": ["A carrier's mass is the harmonic mean over directions.", "The distance to the next band is the least at one k-point, among the states within 0.1 eV of the edge.", "The remaining notes are on the crystal's structure and ground state.", "The gap of an oxide of Zn, Cd, In or tetravalent Sn in r²SCAN is often half the real one."], "caution": "Some of these results are doubtful; see the notes after them.", "values": {"electron_mass_mₑ": 0.26, "electron_density_of_states_mass_mₑ": 0.25, "effective_density_of_conduction_states_at_300_K_per_cm3": 3.2e+18, "conduction_bottom_at": "Γ", "distance_to_the_next_conduction_band_eV": 4.36, "hole_mass_mₑ": 2.1, "hole_masses_by_direction_mₑ": {"along b": 1.4, "at 4° from c": 2.0, "at 4° from the normal to the bc plane": 4.6}, "hole_density_of_states_mass_mₑ": 2.9, "effective_density_of_valence_states_at_300_K_per_cm3": 1.2e+20, "valence_top_at": "Γ", "distance_to_the_next_valence_band_eV": 0.0}, "structure": {"cell": {"a": 11.784, "b": 3.25, "c": 5.609, "beta": 118.43}, "sites": [["Mg", "2a", 0, 0, 0], ["Zn", "2a", 0.2474, 0, 0.9094], ["Zn", "2a", 0.4985, 0, 0.495], ["Zn", "2a", 0.7481, 0, 0.4147], ["O", "2a", 0.0565, 0, 0.7219], ["O", "2a", 0.3064, 0, 0.3042], ["O", "2a", 0.5571, 0, 0.2204], ["O", "2a", 0.8096, 0, 0.8084]], "relaxed_in": "r²SCAN", "starting_structure": "a calculated one from the Materials Project"}, "ground_state": {"method": "r²SCAN", "program": "dft", "energy_above_hull_meV_per_atom": 25, "magnetic_order": "none"}, "notes_on_the_results": {"notes": ["The gap of these bands, 1.82 eV, is well under HSE06's with spin–orbit coupling, 3.07, so a light band's mass is probably too light."], "on_the_method": {"known_error": "These bands' gap is far from HSE06's, which our tests don't cover, and a light band's mass can then be off by a factor of two or more."}}, "run_times": {"this_property": ["r²SCAN single point with band energies, 3 runs (8 atoms, 96 k-points): from 14 s (bands at 146 k-points) to 20 s (bands at 277 k-points) on 4 vCPUs (AMD EPYC), summing to 49 s.", "r²SCAN single point with band energies, 2 runs (8 atoms, 96 k-points, bands at 320 k-points): 6 to 7 s each on 16 vCPUs (AMD EPYC).", "BoltzTraP2, band interpolation and Boltzmann transport (8 atoms, 4 bands, 661 irreducible k-points): 10 s on 4 vCPUs (AMD EPYC).", "Together these used 7.4 vCPU-minutes."]}}